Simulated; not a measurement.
{"material": "amorphous Al₅₃B₄₇ oxynitride with 15% N", "nominal_atomic_percent": {"Al": 22.13, "B": 19.62, "N": 8.74, "O": 49.51}, "how_its_cells_were_made": "The learned potential PET-MAD-S 1.6 cooled 6 melts of about 103 atoms (starting temperature 3400 to 3800 K) at 94 to 110 K/ps, with its pressure corrected to DFT's, to 45% of their starting temperature, and then to 300 K in a few ps. VASP, in r²SCAN+rVV10 without spin, then relaxed each glass's atoms and volume at 0 K. Springs kept the hot anions from pairing. So fast a quench leaves more disorder than a real glass has, and the composition may really crystallise or unmix.", "caution": "Some of these results are doubtful; see the notes after them.", "cells": 6, "density": {"method": "The volume that VASP's r²SCAN+rVV10 gave after the learned potential's quench.", "known_error": "It was 4% from the measured density (root mean square) in 45 oxide glasses and dense films.", "g_per_cm3": 2.61}, "thermal_conductivity": {"method": "Calculated by the harmonic theory of Allen and Feldman, in r²SCAN+rVV10 without spin, by our plane-wave PAW DFT code. That relaxed each cell's atoms again at its volume, to 0.003 eV/Å, and found its force constants by perturbation theory, at 500 eV and Γ. They were interpolated to 4×4×4 wavevectors, with the long-ranged forces of the Born charges. A mode's diffusivity sums its couplings to the others by the heat flux, and we gave that sum's delta function a Gaussian's standard deviation of 1.7 to 1.8 meV, which is four spacings of the lower half of the modes. The modes have Bose–Einstein statistics, and the structure is frozen at every temperature. Anharmonicity, the long free paths of sound waves, any electrons' heat and a film's interfaces are left out.", "known_error": "It usually reads low, and it failed its check on films. For about 55 bulk oxide glasses at room temperature, it gave a median 0.8 of the measured value, and 0.65 to 1.1 for eight in ten. About a quarter of those were measured as diffusivities, which we multiplied by our own heat capacities. For 19 oxide and nitride films the median was 0.8 too, but that range was 0.5 to 1.6, and it predicted the changes between one laboratory's films no better than assuming none. In–Zn and In–Ga–Zn oxides read 0.45 to 0.75, and no oxide of Hf or Zr could be checked. Other temperatures are nearly unchecked, and the cold values can be much lower still, as Si₃N₄'s was at 100 K.", "numerical_tests": "In tests on three to fourteen oxide cells each, other k-points, a higher cutoff or HSE06 moved the value at 300 K by under 2%. Twice the atoms moved Al₂O₃'s by 2%, and SiO₂'s by −1 ± 8%. VASP's force constants, with our own sum, agreed within 3% in two cells.", "cautions": ["Some of these results are doubtful; see the notes after them."], "at_300_k_w_per_m_k": 1.01, "its_standard_error_over_the_cells": 0.02, "by_cell_at_300_k_w_per_m_k": {"1": 0.991, "2": 1.09, "3": 0.95, "4": 1.0, "5": 1.07, "6": 0.95}, "thermal_diffusivity_at_300_k_mm2_per_s": 0.468, "by_temperature_w_per_m_k": {"100 K": 0.428, "150 K": 0.641, "200 K": 0.801, "250 K": 0.92, "300 K": 1.01, "400 K": 1.13, "500 K": 1.2, "600 K": 1.25}, "notes_on_the_results": {"cautions": ["In cell 6, some interpolated modes away from Γ are imaginary, and are left out."]}}, "minimum_thermal_conductivity": {"method": "Cahill and Pohl's formula, for comparison, with the speeds of sound from Voigt's averages of VASP's r²SCAN+rVV10 elastic constants. For those a learned potential proposed how the ions follow a strain.", "known_error": "For about 75 oxides and nitrides, the value at 300 K was a median 1.0 times the measured one, and 0.7 to 1.6 for eight in ten. Such cells' Young's moduli average about a fifth under the measured ones, so the speeds are probably a tenth low.", "longitudinal_and_transverse_speeds_km_per_s": [7.43, 4.03], "at_300_k_w_per_m_k": 1.4, "at_high_temperature_w_per_m_k": 1.7}, "thermodynamics": {"method": "Our harmonic sums over the same r²SCAN+rVV10 modes of our DFT code, at constant volume.", "known_error": "They weren't checked against measurements. They leave out anharmonicity, expansion, the glass transition and the configurational entropy.", "heat_capacity_j_per_g_k": {"100 K": 0.252, "150 K": 0.424, "200 K": 0.58, "250 K": 0.713, "300 K": 0.824, "400 K": 0.992, "500 K": 1.11, "600 K": 1.19}, "vibrational_entropy_at_300_k_j_per_k_and_mole_of_atoms": 12.2, "zero_point_energy_mev_per_atom": 111.0}, "vibrations": {"method": "Our sums over the same harmonic r²SCAN+rVV10 modes and Allen–Feldman diffusivities of our DFT code, with the cells pooled. A participation ratio is 1 where all atoms share a mode's energy equally.", "known_error": "They weren't checked against measurements. In four cells of various glasses, VASP's wavenumbers agreed within about 5 cm⁻¹ (root mean square). So small a cell describes the lowest band poorly, and overstates a localised mode's participation ratio.", "columns": ["per cent of the modes", "their mean diffusivity in mm²/s", "per cent of the conductivity at 300 K", "their mean participation ratio at Γ", "per cent of the infrared intensity at Γ, by the Born charges of every cell"], "by_wavenumber_per_cm": {"0 to 100": [3.2, 1.002, 11.9, 0.32, 0.2], "100 to 200": [10.2, 0.64, 23.5, 0.41, 0.9], "200 to 300": [12.3, 0.552, 22.6, 0.44, 2.1], "300 to 400": [11.0, 0.475, 15.7, 0.42, 4.1], "400 to 500": [9.6, 0.404, 10.1, 0.4, 5.4], "500 to 600": [9.7, 0.342, 7.2, 0.38, 8.5], "600 to 700": [10.2, 0.231, 4.2, 0.33, 9.5], "700 to 800": [9.0, 0.226, 2.9, 0.3, 10.7], "800 to 900": [5.4, 0.164, 1.0, 0.17, 6.9], "900 to 1000": [4.0, 0.1, 0.3, 0.13, 5.3], "1000 to 1100": [3.1, 0.074, 0.1, 0.1, 4.1], "1100 to 1200": [2.4, 0.107, 0.1, 0.09, 6.9], "1200 to 1300": [2.8, 0.15, 0.1, 0.09, 10.9], "1300 to 1400": [2.4, 0.13, 0.1, 0.08, 6.6], "1400 to 1500": [2.9, 0.19, 0.1, 0.08, 12.2], "1500 to 1600": [1.3, 0.174, 0.0, 0.05, 3.8], "1600 to 1700": [0.1, 0.027, 0.0, 0.02, 0.2], "1700 to 1800": [0.1, 0.095, 0.0, 0.02, 0.4], "1800 to 1900": [0.1, 0.023, 0.0, 0.02, 0.6], "1900 to 2000": [0.1, 0.065, 0.0, 0.02, 0.7]}}, "dielectric_response": {"method": "Perturbation theory in r²SCAN+rVV10 by our DFT code, on a shifted 2×2×2 mesh, with the ions' part from the harmonic modes at Γ. One soft mode can dominate that part in a cell, so these are medians over every cell.", "known_error": "These weren't themselves checked against measurements. In 356 oxide cells both constants were a median 2% above those of a method in VASP, whose static constant erred by about 25% against measured oxides. That one was 1.6 to 1.8 times too high for five of nine films with much La or Zr, and only 0.4 to 0.6 of the four highest measured constants, those of Nb₂O₅, SrTa₂O₆, LaLuO₃ and a bismuth borate.", "electronic_dielectric_constant": 2.72, "static_dielectric_constant": 6.46, "mean_born_charges_e": {"Al": 2.79, "B": 2.1, "N": -1.96, "O": -1.73}}, "notes_on_the_results": {"caution": ["In these cells, as last relaxed in r²SCAN+rVV10 by our DFT code, boron has only two neighbours within 2 Å at 5 of 121 sites. The learned potential's fast quench often leaves such atoms, which a real glass needn't have. In r²SCAN+rVV10, cells with them typically have a harmonic mode at 1,800 to 2,100 cm⁻¹, which cells without them lack."]}, "run_times": ["r²SCAN+rVV10 relaxation, perturbation theory with a field and Allen–Feldman sums in our DFT code, 6 runs (103 atoms): 332 to 620 s each on 16 vCPUs (AMD EPYC)."]}